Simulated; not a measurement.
{"material": "amorphous Y₀.₆Lu₀.₄O₁.₅ on GaP", "family": "amorphous insulators on silicon, germanium and other cubic channels", "design": {"channel": "GaP", "host": "Y", "guest": "Lu", "share": 0.4, "nitrogen": 0}, "what": "one periodic stack of amorphous Y₀.₆Lu₀.₄O₁.₅ and GaP(001), with two interfaces", "formula": "Ga48Lu18Y28O81P40", "method": "A stack is periodic, with two abrupt interfaces on GaP(001), and has no native oxide, interlayer, hydrogen or fixed charge. Both of the channel's faces end in Ga. The insulator has just enough extra anions to take the electrons of the faces' cut bonds. The insulator was melted and quenched between the faces by the learned potential PET-MAD, with every mass set to 25 u, under restraints that keep the channel whole, its back bonds free of anions, the anions apart and the film unpolarised. Then r²SCAN relaxed it for up to about eight steps at one k-point, with the channel's inner planes held, and lined up the two sides by the potentials at their atoms. The insulator's edges are medians over 6 cells of the glass alone, which PET-MAD quenched and r²SCAN relaxed. They are from PBE0 with 1/ε∞ of exact exchange, in one snapshot of PET-MAD's zero-point and 300 K vibrations. The channel's edges are HSE06's at r²SCAN's lattice, with the valence edge raised as spin–orbit coupling raises r²SCAN's. The code is our DFT code, but for the channel's lattice and spin–orbit shift and the glass's ε∞, which are VASP's.", "check_against_measurements": {"summary": "This method failed its check, against internal photoemission from one group on 12 channels and photoemission from seven groups on silicon. Between channels, a change in the insulator's conduction edge over the channel's valence edge was 0.68 eV off (root mean square), where 0.5 was allowed and predicting no change gives 0.70. A change of insulator was 0.69 eV off for electrons, against 0.64, and 0.87 for holes, against 0.92. Without silica, both were about twice as far off as predicting no change. Against internal photoemission, the conduction edges of insulators other than silica lay 0.5 eV too low on silicon, on average, and 0.5 eV too high on germanium. Barriers for holes were 0.7 eV too high on average, and Al₂O₃'s and HfO₂'s on silicon 0.9 to 2.3 eV too high. Nine of the alloy channels weren't compared, SiGe among them. The channel's gap, which the barrier for electrons subtracts, is unchecked, as are the density, the permittivity and the bonds.", "properties": {}}, "caveats": ["The potential feels no long-range field, and it sets where the ions near the interface end up, and so the interface's dipole. Melting eight pairs again in r²SCAN moved their mean barriers by up to 0.7 eV, and the standard errors leave that out.", "A stack has a gap if r²SCAN gives it over 0.3 eV at its one k-point. The others are averaged in, and the mean is unsound if they are the majority.", "By our own rule, a cell is partly crystallised if its cations' strongest Bragg peak is over half a perfect crystal's. Glassy ones have 0.15 to 0.4 of it, and some lie between.", "The hybrid's gaps of these glasses can miss those of real films by about 2 eV either way. Silica's is 9.9 eV against a measured 8.9 (Afanas'ev and Stesmans, 2000)."], "this_stack": {"electron_barrier_ev": 0.948, "hole_barrier_ev": 2.244, "r2scan_gap_at_one_k_point_ev": 1.974}, "mean_of_all_stacks": {"electron_barrier_ev": 1.122, "hole_barrier_ev": 2.069, "percent_with_a_gap": 100.0}, "partly_crystallised": false, "strongest_bragg_peak_of_the_cations": 0.358, "mean_atom_of_the_channel_faces": {"bonds_to_insulator_anions": 2.062, "bonds_to_insulator_cations": 0.0, "bonds_along_the_face": 0.0, "share_with_under_four_bonds": 0.0}, "largest_force_left_ev_angstrom": 0.166, "quench_ps": 13.8, "structure_from_learned_potential": {"lattice_angstrom": [[10.9, 0.0, 0.0], [0.0, 10.9, 0.0], [0.0, 0.0, 32.081]], "sites_fractional": [["Ga", 0.0509, 0.0483, 0.4316], ["Ga", 0.2774, 0.2639, 0.4274], ["Ga", 0.0151, 0.511, 0.4225], ["Ga", 0.2317, 0.7493, 0.4149], ["Ga", 0.4514, 0.9516, 0.4298], ["Ga", 0.8005, 0.2969, 0.43], ["Ga", 0.502, 0.4821, 0.4239], ["Ga", 0.7149, 0.7025, 0.4271], ["P", 0.1376, 0.3765, 0.3836], ["P", 0.3811, 0.1182, 0.3848], ["P", 0.1154, 0.8911, 0.3817], ["P", 0.3769, 0.6208, 0.3825], ["P", 0.6392, 0.3717, 0.383], ["P", 0.8915, 0.1362, 0.3874], ["P", 0.6167, 0.865, 0.3876], ["P", 0.873, 0.6252, 0.3831], ["Ga", 0.0072, 0.2552, 0.3404], ["Ga", 0.2524, 0.0051, 0.3398], ["Ga", 0.9955, 0.7535, 0.3405], ["Ga", 0.253, 0.5002, 0.3393], ["Ga", 0.5063, 0.2464, 0.3419], ["Ga", 0.7529, 0.0024, 0.3428], ["Ga", 0.4981, 0.7482, 0.3396], ["Ga", 0.7513, 0.5007, 0.3394], ["P", 0.125, 0.125, 0.2973], ["P", 0.375, 0.375, 0.2973], ["P", 0.125, 0.625, 0.2973], ["P", 0.375, 0.875, 0.2973], ["P", 0.625, 0.125, 0.2973], ["P", 0.875, 0.375, 0.2973], ["P", 0.625, 0.625, 0.2973], ["P", 0.875, 0.875, 0.2973], ["Ga", 0.0, 0.0, 0.2548], ["Ga", 0.25, 0.25, 0.2548], ["Ga", 0.0, 0.5, 0.2548], ["Ga", 0.25, 0.75, 0.2548], ["Ga", 0.5, 0.0, 0.2548], ["Ga", 0.75, 0.25, 0.2548], ["Ga", 0.5, 0.5, 0.2548], ["Ga", 0.75, 0.75, 0.2548], ["P", 0.125, 0.375, 0.2124], ["P", 0.375, 0.125, 0.2124], ["P", 0.125, 0.875, 0.2124], ["P", 0.375, 0.625, 0.2124], ["P", 0.625, 0.375, 0.2124], ["P", 0.875, 0.125, 0.2124], ["P", 0.625, 0.875, 0.2124], ["P", 0.875, 0.625, 0.2124], ["Ga", 0.0, 0.25, 0.1699], ["Ga", 0.25, 0.0, 0.1699], ["Ga", 0.0, 0.75, 0.1699], ["Ga", 0.25, 0.5, 0.1699], ["Ga", 0.5, 0.25, 0.1699], ["Ga", 0.75, 0.0, 0.1699], ["Ga", 0.5, 0.75, 0.1699], ["Ga", 0.75, 0.5, 0.1699], ["P", 0.125, 0.125, 0.1274], ["P", 0.375, 0.375, 0.1274], ["P", 0.125, 0.625, 0.1274], ["P", 0.375, 0.875, 0.1274], ["P", 0.625, 0.125, 0.1274], ["P", 0.875, 0.375, 0.1274], ["P", 0.625, 0.625, 0.1274], ["P", 0.875, 0.875, 0.1274], ["Ga", 0.0019, 0.999, 0.0842], ["Ga", 0.2542, 0.2457, 0.0847], ["Ga", 0.9981, 0.5052, 0.0852], ["Ga", 0.2424, 0.7564, 0.0817], ["Ga", 0.4982, 0.0004, 0.0819], ["Ga", 0.748, 0.2503, 0.084], ["Ga", 0.4983, 0.5051, 0.0837], ["Ga", 0.7497, 0.7454, 0.0818], ["P", 0.1179, 0.3686, 0.048], ["P", 0.3766, 0.1311, 0.0366], ["P", 0.1229, 0.8919, 0.0341], ["P", 0.3596, 0.6207, 0.0395], ["P", 0.6303, 0.3847, 0.0401], ["P", 0.8744, 0.1199, 0.0426], ["P", 0.6112, 0.8616, 0.0389], ["P", 0.8892, 0.6303, 0.0365], ["Ga", 0.0058, 0.2482, 0.0021], ["Ga", 0.2431, 0.0299, 0.9862], ["Ga", 0.984, 0.7863, 0.9893], ["Ga", 0.2345, 0.4755, 0.0013], ["Ga", 0.4808, 0.2847, 0.998], ["Ga", 0.7558, 0.9808, 0.0042], ["Ga", 0.4491, 0.7647, 0.995], ["Ga", 0.7888, 0.4798, 0.9969], ["O", 0.332, 0.8402, 0.453], ["O", 0.438, 0.7778, 0.7174], ["O", 0.8614, 0.4893, 0.859], ["O", 0.7441, 0.034, 0.5271], ["O", 0.1477, 0.8005, 0.7505], ["O", 0.4435, 0.6984, 0.9384], ["Y", 0.2185, 0.1674, 0.8109], ["Y", 0.7484, 0.9338, 0.9098], ["O", 0.2546, 0.0335, 0.9228], ["Lu", 0.1859, 0.6932, 0.8091], ["Lu", 0.9156, 0.2908, 0.74], ["O", 0.2332, 0.364, 0.804], ["Lu", 0.7217, 0.9338, 0.587], ["O", 0.8078, 0.8601, 0.6429], ["O", 0.3523, 0.3769, 0.9745], ["O", 0.2174, 0.4723, 0.5241], ["Y", 0.9503, 0.0782, 0.5427], ["O", 0.0935, 0.2493, 0.8679], ["O", 0.9033, 0.8509, 0.5619], ["O", 0.8269, 0.0001, 0.7989], ["Lu", 0.4932, 0.6631, 0.6004], ["O", 0.0911, 0.6068, 0.8637], ["O", 0.5568, 0.3, 0.9454], ["Lu", 0.4564, 0.9636, 0.7362], ["O", 0.1513, 0.7488, 0.5322], ["O", 0.694, 0.6679, 0.5792], ["O", 0.5486, 0.0731, 0.6928], ["O", 0.7232, 0.2453, 0.726], ["O", 0.8832, 0.3434, 0.9748], ["Y", 0.2815, 0.6448, 0.5002], ["O", 0.9218, 0.0165, 0.8977], ["Y", 0.5534, 0.1388, 0.8437], ["O", 0.0457, 0.7609, 0.9345], ["O", 0.3892, 0.3803, 0.4514], ["O", 0.9011, 0.7606, 0.7754], ["Y", 0.2979, 0.0467, 0.5168], ["O", 0.0804, 0.8308, 0.6421], ["Y", 0.014, 0.4496, 0.5353], ["O", 0.0745, 0.1742, 0.6535], ["O", 0.7766, 0.7914, 0.4708], ["O", 0.7173, 0.1982, 0.4657], ["Y", 0.0996, 0.9316, 0.8942], ["O", 0.9564, 0.9845, 0.4753], ["Lu", 0.0006, 0.926, 0.77], ["Lu", 0.7332, 0.0492, 0.7402], ["O", 0.1798, 0.1395, 0.4563], ["O", 0.3224, 0.4671, 0.8959], ["O", 0.3108, 0.9776, 0.6778], ["Lu", 0.4583, 0.0127, 0.6288], ["O", 0.0043, 0.5149, 0.5994], ["Y", 0.9629, 0.9938, 0.6526], ["O", 0.0255, 0.426, 0.7003], ["Lu", 0.0004, 0.3554, 0.639], ["O", 0.4207, 0.466, 0.6037], ["Y", 0.7145, 0.4469, 0.8151], ["Y", 0.7093, 0.4603, 0.6919], ["O", 0.1308, 0.0168, 0.5514], ["Lu", 0.5178, 0.2404, 0.7408], ["Y", 0.041, 0.4269, 0.8358], ["Y", 0.2535, 0.7724, 0.6858], ["O", 0.838, 0.8613, 0.9708], ["O", 0.66, 0.8679, 0.7395], ["Lu", 0.3995, 0.8849, 0.9087], ["O", 0.7867, 0.7682, 0.8717], ["Lu", 0.1963, 0.8504, 0.5872], ["O", 0.8204, 0.6304, 0.6766], ["Y", 0.882, 0.6263, 0.9043], ["O", 0.5573, 0.9556, 0.8775], ["Lu", 0.2148, 0.629, 0.9138], ["Y", 0.9468, 0.613, 0.7328], ["Y", 0.9126, 0.1351, 0.8438], ["Y", 0.7455, 0.2544, 0.5925], ["Y", 0.2422, 0.2637, 0.9167], ["O", 0.7311, 0.1841, 0.8721], ["O", 0.3879, 0.2152, 0.5292], ["O", 0.5252, 0.4326, 0.7209], ["Y", 0.7476, 0.9928, 0.4632], ["O", 0.0861, 0.0062, 0.8252], ["O", 0.3609, 0.9552, 0.5728], ["O", 0.3645, 0.8983, 0.9748], ["O", 0.7309, 0.5334, 0.9456], ["Y", 0.5227, 0.5021, 0.9287], ["O", 0.6278, 0.3704, 0.5411], ["Lu", 0.2168, 0.1434, 0.7003], ["O", 0.3483, 0.5972, 0.7985], ["O", 0.819, 0.4713, 0.7488], ["Y", 0.96, 0.7724, 0.5041], ["O", 0.1356, 0.5173, 0.958], ["O", 0.8822, 0.5931, 0.5217], ["O", 0.5506, 0.3177, 0.8017], ["O", 0.8075, 0.3509, 0.6452], ["O", 0.6372, 0.6252, 0.7861], ["O", 0.8502, 0.0812, 0.6038], ["O", 0.5138, 0.0191, 0.4777], ["O", 0.9297, 0.2806, 0.5591], ["Y", 0.1966, 0.4203, 0.7407], ["O", 0.3195, 0.731, 0.6214], ["Lu", 0.4735, 0.6144, 0.75], ["O", 0.6178, 0.5823, 0.4538], ["Y", 0.4026, 0.4249, 0.8361], ["O", 0.3662, 0.2117, 0.8599], ["O", 0.6975, 0.069, 0.959], ["O", 0.128, 0.1742, 0.9701], ["O", 0.8991, 0.3006, 0.8041], ["O", 0.5646, 0.8547, 0.6235], ["Y", 0.5818, 0.1721, 0.5181], ["Lu", 0.3983, 0.4073, 0.5433], ["Lu", 0.4042, 0.4622, 0.6678], ["O", 0.9188, 0.4015, 0.4543], ["O", 0.1228, 0.6403, 0.4476], ["O", 0.4641, 0.6013, 0.5312], ["O", 0.1045, 0.2189, 0.7501], ["O", 0.3227, 0.3022, 0.6951], ["O", 0.5769, 0.4801, 0.867], ["O", 0.5717, 0.0724, 0.7801], ["Lu", 0.6771, 0.5622, 0.5232], ["O", 0.9238, 0.0262, 0.7182], ["O", 0.563, 0.5968, 0.6626], ["Y", 0.7303, 0.7975, 0.8043], ["O", 0.5956, 0.112, 0.5897], ["Y", 0.7404, 0.2473, 0.9361], ["Y", 0.6602, 0.7739, 0.6792], ["Y", 0.8856, 0.6855, 0.6092], ["O", 0.2547, 0.8031, 0.8717], ["O", 0.2909, 0.5707, 0.7051], ["O", 0.0811, 0.5465, 0.7785], ["O", 0.3379, 0.1115, 0.7573]]}, "structure_after_r2scan": {"lattice_angstrom": [[10.9, 0.0, 0.0], [0.0, 10.9, 0.0], [0.0, 0.0, 32.081]], "sites_fractional": [["Ga", 0.0479, 0.0455, 0.432], ["Ga", 0.2742, 0.2611, 0.4299], ["Ga", 0.0108, 0.508, 0.4235], ["Ga", 0.2279, 0.7489, 0.4172], ["Ga", 0.4488, 0.9466, 0.43], ["Ga", 0.7987, 0.2945, 0.4312], ["Ga", 0.4971, 0.4801, 0.4254], ["Ga", 0.7103, 0.6993, 0.4279], ["P", 0.1364, 0.375, 0.385], ["P", 0.3796, 0.1174, 0.3862], ["P", 0.1143, 0.8893, 0.382], ["P", 0.3731, 0.6201, 0.3841], ["P", 0.6365, 0.3708, 0.3843], ["P", 0.8913, 0.137, 0.3878], ["P", 0.6137, 0.8615, 0.3874], ["P", 0.8704, 0.6235, 0.3837], ["Ga", 0.0067, 0.2546, 0.3404], ["Ga", 0.2519, 0.0045, 0.3401], ["Ga", 0.9943, 0.7519, 0.3406], ["Ga", 0.2512, 0.4989, 0.3397], ["Ga", 0.505, 0.2454, 0.3422], ["Ga", 0.7525, 0.002, 0.3432], ["Ga", 0.4955, 0.7454, 0.3397], ["Ga", 0.7491, 0.4986, 0.3396], ["P", 0.125, 0.125, 0.2973], ["P", 0.375, 0.375, 0.2973], ["P", 0.125, 0.625, 0.2973], ["P", 0.375, 0.875, 0.2973], ["P", 0.625, 0.125, 0.2973], ["P", 0.875, 0.375, 0.2973], ["P", 0.625, 0.625, 0.2973], ["P", 0.875, 0.875, 0.2973], ["Ga", 0.0, 0.0, 0.2548], ["Ga", 0.25, 0.25, 0.2548], ["Ga", 0.0, 0.5, 0.2548], ["Ga", 0.25, 0.75, 0.2548], ["Ga", 0.5, 0.0, 0.2548], ["Ga", 0.75, 0.25, 0.2548], ["Ga", 0.5, 0.5, 0.2548], ["Ga", 0.75, 0.75, 0.2548], ["P", 0.125, 0.375, 0.2124], ["P", 0.375, 0.125, 0.2124], ["P", 0.125, 0.875, 0.2124], ["P", 0.375, 0.625, 0.2124], ["P", 0.625, 0.375, 0.2124], ["P", 0.875, 0.125, 0.2124], ["P", 0.625, 0.875, 0.2124], ["P", 0.875, 0.625, 0.2124], ["Ga", 0.0, 0.25, 0.1699], ["Ga", 0.25, 0.0, 0.1699], ["Ga", 0.0, 0.75, 0.1699], ["Ga", 0.25, 0.5, 0.1699], ["Ga", 0.5, 0.25, 0.1699], ["Ga", 0.75, 0.0, 0.1699], ["Ga", 0.5, 0.75, 0.1699], ["Ga", 0.75, 0.5, 0.1699], ["P", 0.125, 0.125, 0.1274], ["P", 0.375, 0.375, 0.1274], ["P", 0.125, 0.625, 0.1274], ["P", 0.375, 0.875, 0.1274], ["P", 0.625, 0.125, 0.1274], ["P", 0.875, 0.375, 0.1274], ["P", 0.625, 0.625, 0.1274], ["P", 0.875, 0.875, 0.1274], ["Ga", 0.0035, 0.9963, 0.084], ["Ga", 0.2529, 0.246, 0.0845], ["Ga", 0.9991, 0.5039, 0.0846], ["Ga", 0.242, 0.7579, 0.0826], ["Ga", 0.497, 0.0011, 0.0813], ["Ga", 0.7497, 0.2486, 0.0847], ["Ga", 0.5029, 0.5025, 0.0848], ["Ga", 0.7483, 0.7461, 0.0814], ["P", 0.1209, 0.3701, 0.0468], ["P", 0.3715, 0.13, 0.0362], ["P", 0.1189, 0.8826, 0.0336], ["P", 0.3683, 0.6258, 0.0446], ["P", 0.6311, 0.3795, 0.0415], ["P", 0.8766, 0.1197, 0.044], ["P", 0.612, 0.8641, 0.0387], ["P", 0.8847, 0.6265, 0.0367], ["Ga", 0.0049, 0.2459, 0.0027], ["Ga", 0.2367, 0.0182, 0.9871], ["Ga", 0.978, 0.772, 0.9877], ["Ga", 0.2468, 0.4901, 0.0059], ["Ga", 0.4787, 0.2855, 0.9992], ["Ga", 0.7594, 0.983, 0.0043], ["Ga", 0.4479, 0.7633, 0.9963], ["Ga", 0.7862, 0.4723, 0.9977], ["O", 0.3251, 0.8427, 0.4554], ["O", 0.3677, 0.7719, 0.7398], ["O", 0.839, 0.4626, 0.862], ["O", 0.7403, 0.0285, 0.5264], ["O", 0.0979, 0.7597, 0.7453], ["O", 0.4374, 0.6901, 0.9407], ["Y", 0.1977, 0.1422, 0.8074], ["Y", 0.7366, 0.9316, 0.9106], ["O", 0.2337, 0.0079, 0.923], ["Lu", 0.1708, 0.6725, 0.8058], ["Lu", 0.8999, 0.2773, 0.7399], ["O", 0.2093, 0.338, 0.8051], ["Lu", 0.7169, 0.9245, 0.5849], ["O", 0.8081, 0.8451, 0.6389], ["O", 0.3712, 0.4049, 0.9785], ["O", 0.2104, 0.4609, 0.5256], ["Y", 0.9469, 0.07, 0.5417], ["O", 0.0719, 0.2185, 0.8667], ["O", 0.8987, 0.8437, 0.5601], ["O", 0.8038, 0.981, 0.7966], ["Lu", 0.4812, 0.6519, 0.6012], ["O", 0.0643, 0.5963, 0.8622], ["O", 0.553, 0.2918, 0.9466], ["Lu", 0.4382, 0.9486, 0.7346], ["O", 0.1464, 0.7372, 0.5335], ["O", 0.6814, 0.6521, 0.5816], ["O", 0.5407, 0.0649, 0.6919], ["O", 0.7082, 0.2306, 0.7284], ["O", 0.8814, 0.3383, 0.9746], ["Y", 0.2737, 0.6313, 0.5008], ["O", 0.9131, 0.9976, 0.8947], ["Y", 0.5386, 0.119, 0.8426], ["O", 0.0235, 0.7467, 0.9311], ["O", 0.3851, 0.3801, 0.4548], ["O", 0.8631, 0.7406, 0.7743], ["Y", 0.293, 0.0329, 0.5158], ["O", 0.0794, 0.8299, 0.6429], ["Y", 0.0069, 0.44, 0.5351], ["O", 0.065, 0.1641, 0.6533], ["O", 0.7736, 0.7858, 0.4718], ["O", 0.7165, 0.1939, 0.4665], ["Y", 0.0842, 0.9069, 0.8908], ["O", 0.954, 0.9776, 0.4753], ["Lu", 0.9705, 0.9014, 0.7673], ["Lu", 0.7106, 0.033, 0.7364], ["O", 0.1755, 0.1364, 0.4581], ["O", 0.2693, 0.4322, 0.8947], ["O", 0.3062, 0.9623, 0.6782], ["Lu", 0.4552, 0.0031, 0.6283], ["O", 0.0006, 0.5022, 0.6001], ["Y", 0.9546, 0.9842, 0.651], ["O", 0.0135, 0.4115, 0.7016], ["Lu", 0.9909, 0.3453, 0.6395], ["O", 0.4158, 0.4526, 0.6045], ["Y", 0.6926, 0.4345, 0.815], ["Y", 0.6975, 0.4483, 0.6921], ["O", 0.1267, 0.0081, 0.5517], ["Lu", 0.5018, 0.2283, 0.7401], ["Y", 0.025, 0.4071, 0.8372], ["Y", 0.2318, 0.7585, 0.687], ["O", 0.8344, 0.8591, 0.9721], ["O", 0.6274, 0.8455, 0.7351], ["Lu", 0.387, 0.8684, 0.9094], ["O", 0.7646, 0.7604, 0.8712], ["Lu", 0.1921, 0.8417, 0.5876], ["O", 0.8131, 0.6129, 0.6749], ["Y", 0.8643, 0.6187, 0.9007], ["O", 0.543, 0.9417, 0.8793], ["Lu", 0.1972, 0.6124, 0.9116], ["Y", 0.9371, 0.6022, 0.7326], ["Y", 0.8946, 0.1125, 0.8407], ["Y", 0.7395, 0.2441, 0.5917], ["Y", 0.2196, 0.2291, 0.9118], ["O", 0.7178, 0.1565, 0.8722], ["O", 0.3834, 0.2024, 0.5285], ["O", 0.5139, 0.4202, 0.7215], ["Y", 0.7434, 0.9872, 0.4622], ["O", 0.069, 0.9761, 0.821], ["O", 0.3559, 0.9449, 0.5731], ["O", 0.3704, 0.9001, 0.9761], ["O", 0.7223, 0.5231, 0.9466], ["Y", 0.5191, 0.4955, 0.932], ["O", 0.6197, 0.3626, 0.5411], ["Lu", 0.2077, 0.1306, 0.6988], ["O", 0.3233, 0.5579, 0.7966], ["O", 0.8014, 0.4597, 0.7492], ["Y", 0.958, 0.7653, 0.5027], ["O", 0.1465, 0.5713, 0.9712], ["O", 0.8753, 0.5904, 0.528], ["O", 0.5326, 0.2994, 0.8027], ["O", 0.798, 0.3351, 0.6465], ["O", 0.6094, 0.6111, 0.7913], ["O", 0.843, 0.0715, 0.6025], ["O", 0.5173, 0.0085, 0.4776], ["O", 0.9238, 0.2722, 0.5599], ["Y", 0.184, 0.4063, 0.7424], ["O", 0.3104, 0.7196, 0.6235], ["Lu", 0.455, 0.6041, 0.7511], ["O", 0.6136, 0.5795, 0.4554], ["Y", 0.3799, 0.398, 0.838], ["O", 0.3477, 0.184, 0.8582], ["O", 0.7074, 0.0748, 0.9594], ["O", 0.1266, 0.1676, 0.9717], ["O", 0.8884, 0.2845, 0.804], ["O", 0.5596, 0.8446, 0.6235], ["Y", 0.5777, 0.1637, 0.517], ["Lu", 0.3933, 0.3947, 0.543], ["Lu", 0.3906, 0.4517, 0.6687], ["O", 0.9155, 0.4016, 0.4572], ["O", 0.1161, 0.6384, 0.4498], ["O", 0.457, 0.5904, 0.5324], ["O", 0.0896, 0.1973, 0.7481], ["O", 0.314, 0.2897, 0.6968], ["O", 0.5515, 0.4604, 0.869], ["O", 0.5559, 0.051, 0.7799], ["Lu", 0.6666, 0.553, 0.5237], ["O", 0.9006, 0.0072, 0.7159], ["O", 0.543, 0.5965, 0.6675], ["Y", 0.6993, 0.7875, 0.8049], ["O", 0.5902, 0.1023, 0.5894], ["Y", 0.7363, 0.2513, 0.9322], ["Y", 0.667, 0.7588, 0.6754], ["Y", 0.8775, 0.6694, 0.603], ["O", 0.2464, 0.7781, 0.8716], ["O", 0.2741, 0.5573, 0.705], ["O", 0.0618, 0.5252, 0.7803], ["O", 0.3256, 0.099, 0.7564]]}, "definitions": "The barrier for holes is the channel's valence edge less the insulator's, and that for electrons is the insulator's conduction edge less the channel's. By our own rule, the glass's valence edge passes over one filled level for every 20 anions, which in oxides usually puts it 0.2 to 0.7 eV under the highest, and with nitrogen can put it further. Its conduction edge passes over up to as many empty levels that are spread over fewer than ten atoms.", "run_times": ["r²SCAN and HSE06 on the channel's crystal in our DFT code (8 atoms): 15 s on 16 vCPUs (AMD EPYC).", "melt, quench and vibrations of the glass with PET-MAD, 6 runs (100 atoms): 1,882 to 2,860 s each on 4 vCPUs (AMD EPYC).", "r²SCAN relaxation of the glass in our DFT code, 6 runs (100 atoms): 301 to 1,227 s each on 16 vCPUs (AMD EPYC, Intel Xeon).", "levels of the glass in our DFT code, once with HSE06 and twice with dielectric-dependent PBE0, 6 runs (100 atoms): 494 to 802 s each on 16 vCPUs (AMD EPYC, Intel Xeon).", "melt and quench of the insulator on the channel with PET-MAD, 10 runs (215 atoms): 1,007 to 3,226 s each on 16 vCPUs (AMD EPYC).", "r²SCAN relaxation of the stack in our DFT code, 10 runs (215 atoms): 233 to 725 s each on 16 vCPUs (AMD EPYC, Intel Xeon)."]}